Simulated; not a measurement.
{"series": "Binding of L, with a charge of 0, to give Au(III) with 1 × L, at a net charge of +3", "what_changes": "the ligand L", "about": "These values are gathered from the members' own records, and the series may have further members that aren't given here. A pair of members is compared in the methods that have both. The methods disagree on it if two put it in opposite orders, each by more than any stated margin, and it's otherwise too close to tell if one is within that margin. Signs are counted likewise. A percentage is null where the mean size is within the margin. Agreement between methods doesn't show that they're right.", "quantities": [{"quantity": "log₁₀ K of binding, with 12 outer waters", "methods_and_checks": ["Single points in def2-TZVPD and SMD water, with any CCSD(T) in a local approximation (DLPNO) and near its basis limit, on B3LYP-D4's structures and vibrations of the lowest forms that a learned potential proposed, at 25 °C. Any CCSD(T) has ωB97M-V's outer waters. All methods share their arrangements, which scatter by about 6 kJ/mol a solute, so small differences between members may be chance. Against 553 binding constants that were measured, or follow from measured constants, ωB97M-V's values with 12 outer waters were 2.5 powers of ten off on average (50% of their mean size), with a mean error of +1.8. The other methods' average misses were: PBE0-D3(BJ) 3.3, r²SCAN-D4 2.9, CCSD(T) 2.5 (on 131). Between like-charged cases that differ only in the ion or the ligand, the 2741 changes were off by 67% of their measured mean size, and 92% of the 1754 of a power of ten or more had the right sign. Within one oxidation state, the 2708 changes were off by 67% of their measured mean size, and 92% of the 1736 of a power of ten or more had the right sign. The check of ωB97M-V, whose marks were 2 powers of ten, 50% and 85%, was missed."], "members": [{"member": "1,2,4-triazole, as C₂H₃N₃", "note": "[Au(H₂O)₄]³⁺ + C₂H₃N₃ ⇌ [Au(C₂H₃N₃)(H₂O)₃]³⁺ + H₂O.", "ωB97M-V": 8.9, "PBE0-D3(BJ)": 8.8, "r²SCAN-D4": 8.0, "CCSD(T)": 10.3}, {"member": "ammonia, as NH₃", "note": "[Au(H₂O)₄]³⁺ + NH₃ ⇌ [Au(NH₃)(H₂O)₃]³⁺ + H₂O.", "ωB97M-V": 14.7, "PBE0-D3(BJ)": 14.5, "r²SCAN-D4": 13.1, "CCSD(T)": 16.1}, {"member": "benzotriazole, as C₆H₅N₃", "note": "[Au(H₂O)₄]³⁺ + C₆H₅N₃ ⇌ [Au(C₆H₅N₃)(H₂O)₃]³⁺ + H₂O.", "ωB97M-V": 6.6, "PBE0-D3(BJ)": 7.1, "r²SCAN-D4": 6.4, "CCSD(T)": 8.0}, {"member": "ethanolamine, as C₂H₇NO", "note": "[Au(H₂O)₄]³⁺ + C₂H₇NO ⇌ [Au(C₂H₇NO)(H₂O)₃]³⁺ + H₂O. Its record lists a doubt.", "ωB97M-V": 14.4, "PBE0-D3(BJ)": 14.3, "r²SCAN-D4": 12.9}, {"member": "ethylenediamine, as C₂H₈N₂", "note": "[Au(H₂O)₄]³⁺ + C₂H₈N₂ ⇌ [Au(C₂H₈N₂)(H₂O)₂]³⁺ + 2 H₂O. Its record lists a doubt.", "ωB97M-V": 31.8, "PBE0-D3(BJ)": 30.8, "r²SCAN-D4": 28.1, "CCSD(T)": 36.0}, {"member": "imidazole, as C₃H₄N₂", "note": "[Au(H₂O)₄]³⁺ + C₃H₄N₂ ⇌ [Au(C₃H₄N₂)(H₂O)₃]³⁺ + H₂O.", "ωB97M-V": 13.2, "PBE0-D3(BJ)": 13.4, "r²SCAN-D4": 12.8, "CCSD(T)": 14.6}, {"member": "pyrazole, as C₃H₄N₂", "note": "[Au(H₂O)₄]³⁺ + C₃H₄N₂ ⇌ [Au(C₃H₄N₂)(H₂O)₃]³⁺ + H₂O.", "ωB97M-V": 10.3, "PBE0-D3(BJ)": 9.9, "r²SCAN-D4": 9.3, "CCSD(T)": 11.4}], "agreement": {"margin": 0.5, "all methods": {"on_each_member's_sign": {"agree": 7, "disagree": 0}, "on_each_pair's_order": {"agree": 18, "disagree": 0, "too_close_to_tell": 3}}, "PBE0-D3(BJ) against ωB97M-V": {"on_each_member's_sign": {"agree": 7, "disagree": 0}, "on_each_pair's_order": {"agree": 20, "disagree": 0, "too_close_to_tell": 1}, "mean_difference": -0.157, "mean_absolute_difference_as_percent_of_the_mean_size": 2.5, "mean_absolute_difference_in_changes_between_members_as_percent_of_their_mean_size": 6.4}, "r²SCAN-D4 against ωB97M-V": {"on_each_member's_sign": {"agree": 7, "disagree": 0}, "on_each_pair's_order": {"agree": 18, "disagree": 0, "too_close_to_tell": 3}, "mean_difference": -1.33, "mean_absolute_difference_as_percent_of_the_mean_size": 9.3, "mean_absolute_difference_in_changes_between_members_as_percent_of_their_mean_size": 14.8}, "CCSD(T) against ωB97M-V": {"on_each_member's_sign": {"agree": 6, "disagree": 0}, "on_each_pair's_order": {"agree": 15, "disagree": 0}, "mean_difference": 1.82, "mean_absolute_difference_as_percent_of_the_mean_size": 12.7, "mean_absolute_difference_in_changes_between_members_as_percent_of_their_mean_size": 10.6}}}, {"quantity": "log₁₀ K of binding, with no outer waters", "methods_and_checks": ["Single points in def2-TZVPD and SMD water, with any CCSD(T) in a local approximation (DLPNO) and near its basis limit, on B3LYP-D4's structures and vibrations of the lowest forms that a learned potential proposed, at 25 °C. Each species' form was chosen by ωB97M-V, allowing for outer waters, and so needn't be its lowest without them, or in another method. Against 553 binding constants that were measured, or follow from measured constants, ωB97M-V's values with no outer waters were 9.3 powers of ten off on average (185% of their mean size), with a mean error of +9.3. The other methods' average misses were: PBE0-D3(BJ) 10.0, r²SCAN-D4 10.1, LC-ωPBE-D3(BJ) 10.4, CCSD(T) 9.1 (on 188). Between like-charged cases that differ only in the ion or the ligand, the 2741 changes were off by 121% of their measured mean size, and 93% of the 1754 of a power of ten or more had the right sign. Within one oxidation state, the 2708 changes were off by 120% of their measured mean size, and 93% of the 1736 of a power of ten or more had the right sign. The check of ωB97M-V, whose marks were 2 powers of ten, 50% and 85%, was missed."], "members": [{"member": "1,2,4-triazole, as C₂H₃N₃", "note": "[Au(H₂O)₄]³⁺ + C₂H₃N₃ ⇌ [Au(C₂H₃N₃)(H₂O)₃]³⁺ + H₂O.", "ωB97M-V": 15.7, "PBE0-D3(BJ)": 17.0, "r²SCAN-D4": 16.0, "LC-ωPBE-D3(BJ)": 17.5, "CCSD(T)": 17.1}, {"member": "ammonia, as NH₃", "note": "[Au(H₂O)₄]³⁺ + NH₃ ⇌ [Au(NH₃)(H₂O)₃]³⁺ + H₂O.", "ωB97M-V": 22.5, "PBE0-D3(BJ)": 23.6, "r²SCAN-D4": 22.6, "LC-ωPBE-D3(BJ)": 23.5, "CCSD(T)": 23.9}, {"member": "benzotriazole, as C₆H₅N₃", "note": "[Au(H₂O)₄]³⁺ + C₆H₅N₃ ⇌ [Au(C₆H₅N₃)(H₂O)₃]³⁺ + H₂O.", "ωB97M-V": 12.2, "PBE0-D3(BJ)": 13.8, "r²SCAN-D4": 13.0, "LC-ωPBE-D3(BJ)": 14.1, "CCSD(T)": 13.5}, {"member": "ethanolamine, as C₂H₇NO", "note": "[Au(H₂O)₄]³⁺ + C₂H₇NO ⇌ [Au(C₂H₈NO)(OH)(H₂O)₂]³⁺ + H₂O. Its record lists a doubt.", "ωB97M-V": 27.7, "PBE0-D3(BJ)": 30.6, "r²SCAN-D4": 30.5, "LC-ωPBE-D3(BJ)": 29.0, "CCSD(T)": 29.8}, {"member": "ethylenediamine, as C₂H₈N₂", "note": "[Au(H₂O)₄]³⁺ + C₂H₈N₂ ⇌ [Au(C₂H₈N₂)(H₂O)₂]³⁺ + 2 H₂O. Its record lists a doubt.", "ωB97M-V": 47.8, "PBE0-D3(BJ)": 50.0, "r²SCAN-D4": 48.4, "LC-ωPBE-D3(BJ)": 50.0, "CCSD(T)": 52.0}, {"member": "imidazole, as C₃H₄N₂", "note": "[Au(H₂O)₄]³⁺ + C₃H₄N₂ ⇌ [Au(C₃H₄N₂)(H₂O)₃]³⁺ + H₂O.", "ωB97M-V": 20.8, "PBE0-D3(BJ)": 21.9, "r²SCAN-D4": 20.8, "LC-ωPBE-D3(BJ)": 22.6, "CCSD(T)": 22.2}, {"member": "pyrazole, as C₃H₄N₂", "note": "[Au(H₂O)₄]³⁺ + C₃H₄N₂ ⇌ [Au(C₃H₄N₂)(H₂O)₃]³⁺ + H₂O.", "ωB97M-V": 15.8, "PBE0-D3(BJ)": 16.9, "r²SCAN-D4": 16.0, "LC-ωPBE-D3(BJ)": 17.5, "CCSD(T)": 16.9}], "agreement": {"margin": 0.5, "all methods": {"on_each_member's_sign": {"agree": 7, "disagree": 0}, "on_each_pair's_order": {"agree": 20, "disagree": 0, "too_close_to_tell": 1}}, "PBE0-D3(BJ) against ωB97M-V": {"on_each_member's_sign": {"agree": 7, "disagree": 0}, "on_each_pair's_order": {"agree": 20, "disagree": 0, "too_close_to_tell": 1}, "mean_difference": 1.61, "mean_absolute_difference_as_percent_of_the_mean_size": 7.0, "mean_absolute_difference_in_changes_between_members_as_percent_of_their_mean_size": 5.9}, "r²SCAN-D4 against ωB97M-V": {"on_each_member's_sign": {"agree": 7, "disagree": 0}, "on_each_pair's_order": {"agree": 20, "disagree": 0, "too_close_to_tell": 1}, "mean_difference": 0.686, "mean_absolute_difference_as_percent_of_the_mean_size": 3.0, "mean_absolute_difference_in_changes_between_members_as_percent_of_their_mean_size": 7.4}, "LC-ωPBE-D3(BJ) against ωB97M-V": {"on_each_member's_sign": {"agree": 7, "disagree": 0}, "on_each_pair's_order": {"agree": 20, "disagree": 0, "too_close_to_tell": 1}, "mean_difference": 1.67, "mean_absolute_difference_as_percent_of_the_mean_size": 7.2, "mean_absolute_difference_in_changes_between_members_as_percent_of_their_mean_size": 3.6}, "CCSD(T) against ωB97M-V": {"on_each_member's_sign": {"agree": 7, "disagree": 0}, "on_each_pair's_order": {"agree": 20, "disagree": 0, "too_close_to_tell": 1}, "mean_difference": 1.84, "mean_absolute_difference_as_percent_of_the_mean_size": 7.9, "mean_absolute_difference_in_changes_between_members_as_percent_of_their_mean_size": 7.9}}}, {"quantity": "the product's shortest bond from the centre to that ligand, in Å", "methods_and_checks": ["B3LYP-D4 in C-PCM water, with no outer waters. Each species' form was chosen by ωB97M-V, allowing for outer waters, and so needn't be its lowest without them, or in another method."], "members": [{"member": "1,2,4-triazole, as C₂H₃N₃", "note": "In [Au(C₂H₃N₃)(H₂O)₃]³⁺.", "B3LYP-D4": 1.986}, {"member": "ammonia, as NH₃", "note": "In [Au(NH₃)(H₂O)₃]³⁺.", "B3LYP-D4": 2.009}, {"member": "benzotriazole, as C₆H₅N₃", "note": "In [Au(C₆H₅N₃)(H₂O)₃]³⁺.", "B3LYP-D4": 1.982}, {"member": "ethanolamine, as C₂H₇NO", "note": "In [Au(C₂H₈NO)(OH)(H₂O)₂]³⁺.", "B3LYP-D4": 2.031}, {"member": "ethylenediamine, as C₂H₈N₂", "note": "In [Au(C₂H₈N₂)(H₂O)₂]³⁺.", "B3LYP-D4": 2.023}, {"member": "imidazole, as C₃H₄N₂", "note": "In [Au(C₃H₄N₂)(H₂O)₃]³⁺.", "B3LYP-D4": 1.975}, {"member": "pyrazole, as C₃H₄N₂", "note": "In [Au(C₃H₄N₂)(H₂O)₃]³⁺.", "B3LYP-D4": 1.98}]}]}